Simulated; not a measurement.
{"formula": "V3Ga", "space_group": "Pm-3n", "property": "relaxed structure and formation energy", "method": {"name": "r²SCAN", "program": "dft", "known_error": "On magnetic metals in our tests, it missed measured formation enthalpies by 0.08 eV per atom and volumes by 2% on average. Its competing phases and elements may have used any of our builds. Put on one zero, their energies agreed within 0.13 meV per atom in nine of ten, but about one magnetic run in fifty ended in another state."}, "notes": ["A learned potential took the relaxation's first steps, and DFT finished it. No distortion of lower symmetry was looked for, except any that an order of spins or orbitals brings, so the crystal may be unstable against one.", "In our tests the cohesive energies of 22 transition metals missed by 0.4 eV per atom on average, and a compound carries its elements' errors in proportion.", "The states at the Fermi level are averaged over about 0.1 eV.", "The formation energy is relative to bcc V and α-Ga.", "A real form can lie above another if it is made at high pressure or temperature. DFT can also misrank two forms, as r²SCAN puts rutile above anatase, and hcp Co above bcc.", "r²SCAN can give a metal moments that are too large, or that the real one lacks, and can choose the wrong order."], "caution": "Some of these results are doubtful; see the notes after them.", "structure": {"cell": {"a": 4.815}, "sites": [["V", "6c", 0.25, 0, 0.5], ["Ga", "2a", 0, 0, 0]], "relaxed_in": "r²SCAN", "before_relaxation": {"source": "a calculated one from the Materials Project", "space_group": "Pm-3n", "cell": {"a": 4.764}, "sites": [["V", "6c", 0.25, 0, 0.5], ["Ga", "2a", 0, 0, 0]]}}, "values": {"formation_energy_eV_per_atom": -0.248, "energy_above_hull_meV_per_atom": 29, "cohesive_energy_eV_per_atom": 4.46, "band_gap_eV": 0.0, "states_at_fermi_level_per_eV_per_atom": 0.85, "unenhanced_sommerfeld_coefficient_mJ_per_K2_per_mol_of_atoms": 2.01, "density_g_per_cm3": 6.62, "volume_Å3_per_atom": 13.96, "magnetic_order": "antiferromagnetic", "kind_of_order_is_decided_in_this_method": true, "net_moment_μB_per_formula_unit": 0.0, "dimensions_of_bonding": 3, "is_polar": false, "nearest_neighbours_Å": {"V–V": 2.41, "V–Ga": 2.69}, "neighbours": {"V": "10 V (2 at 2.41 and 8 at 2.95 Å) and 4 Ga at 2.69 Å", "Ga": "12 V at 2.69 Å [icosahedron]"}, "lowest_mixture_of_other_formulas": [{"formula": "V7Ga3", "space_group": "C2/m", "share_of_atoms": 0.556, "formation_energy_eV_per_atom": -0.261, "structure_is_from": "Alexandria"}, {"formula": "V13Ga3", "space_group": "Fm-3", "share_of_atoms": 0.444, "formation_energy_eV_per_atom": -0.196, "structure_is_from": "our own calculations"}], "energy_above_that_mixture_meV_per_atom": -16}, "measured": ["The measured electron–phonon coupling is 0.91, by McMillan's formula from the critical temperature, from the heat capacity (Knapp et al., Physical Review B, 1976).", "The measured superconducting critical temperature is 16.5 K (quoted by Levanyuk and Suris, Soviet Physics Uspekhi, 1967).", "Measured: Sommerfeld coefficient 24 mJ/(K²·mol of atoms) (A15).", "Measured: Sommerfeld coefficient 24.2 mJ/(K²·mol of atoms).", "Measured: band gap 0 eV (β, Cr3Si type, a metal, no gap).", "Measured: density 6.64 g/cm³ (x-ray lattice parameters).", "Measured: density 6.6 g/cm³ (A15 (Cr3Si type))."], "notes_on_the_results": {"notes": ["The hull is built from a list of measured and predicted phases of these elements, in the same method. Most of those were relaxed by a learned potential and then loosely by DFT, which in a few left the potential's cell as it was. Where a further search of such a phase's structure and magnetic order ended lower and lowers the hull, that result counts.", "The crystal lies 29 meV per atom above another structure of this formula, one from our own calculations in space group Fm-3m. That structure has a formation energy of −0.278 eV per atom and 14.0 Å³ per atom, and is listed with 4 atoms in its primitive cell. On its own mesh of k-points, that structure's gap is 0.5 eV in r²SCAN (a full calculation may find another magnetic order, and a gap that differs by about 1 eV).", "The relaxed crystal is itself among the listed phases, one from the Materials Project, and the Materials Project or the COD lists a sample in its space group.", "In its magnetic order, a distortion strains the crystal by up to 0.8% and shifts atoms by up to 0.05 Å, which is averaged out in the structure that is given."]}, "run_times": {"relaxation_and_ground_state": ["r²SCAN single point, 9 runs (8 atoms): from 6 s (5×5×5 k-mesh, spin-polarised) to 15 s (500 k-points, spin-polarised, light settings) on 4 vCPUs (AMD EPYC), summing to 87 s.", "r²SCAN single point, 6 runs (spin-polarised): from 7 s (16 atoms, 6×6×6 k-mesh, light settings) to 14 s (16 atoms, 250 k-points, light settings) on 16 vCPUs (AMD EPYC), summing to 65 s.", "r²SCAN relaxation, 3 runs (8 atoms, 500 k-points, spin-polarised): from 7 s (4 steps) to 21 s (8 steps) on 16 vCPUs (AMD EPYC), summing to 35 s.", "r²SCAN single point, 3 runs (8 atoms, 500 k-points, spin-polarised, light settings): 38 s to 2.0 min each on 4 vCPUs (AMD EPYC), summing to 3.7 min.", "r²SCAN single point, 2 runs (spin-polarised): 78 s (8 atoms, 500 k-points, light settings) and 1.8 min (16 atoms, 432 k-points) on 16 vCPUs (AMD EPYC).", "r²SCAN relaxation (16 atoms, 180 k-points, spin-polarised, 6 steps): 3.6 min on 16 vCPUs (AMD EPYC).", "r²SCAN single point with band energies (8 atoms, 864 k-points, bands at 213 k-points, spin-polarised): 24 s on 16 vCPUs (AMD EPYC).", "Together these used 2.7 vCPU-hours."]}}